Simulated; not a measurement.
{"formula": "Sr2MnCu3As4", "space_group": "P-4m2", "property": "Bader charges", "method": {"name": "r²SCAN, with Bader's analysis of the density", "program": "our DFT code", "known_error": "In our tests on over 100 crystals, our DFT code's and VASP's mean charges of an element differed by 0.01 e in the median, and by about 0.3 e at most, in perchlorates, where our DFT code's match a calculation with all the electrons."}, "notes": ["Sites are numbered by element in the order of the structure's list, and are given only where an element's atoms differ by 0.05 e or more.", "A Bader charge is not an oxidation state: in a salt it's usually smaller, and in an alloy it also counts how the atoms share the space.", "Our own script averages the atoms' charges, and gives any maximum of the density on a bond between two like atoms of a non-metal or metalloid to those atoms.", "Electrons between the atoms, as in an electride, count as an atom's unless the density has a maximum there.", "The remaining notes are on the crystal's structure and ground state.", "r²SCAN can give a metal moments that are too large, or that the real one lacks, and can choose the wrong order."], "values": {"mean_charges_e": {"Sr": 1.42, "Mn": 0.77, "Cu": 0.05, "As": -0.94}, "charges_of_unlike_sites_e": {"As1": -0.61, "As2": -0.61, "As3": -1.26}, "mean_basin_volumes_Å3": {"Sr": 18.1, "Mn": 14.1, "Cu": 14.7, "As": 24.3}}, "structure": {"cell": {"a": 4.327, "c": 10.232}, "sites": [["Sr", "2g", 0, 0.5, 0.2583], ["Mn", "1a", 0, 0, 0], ["Cu", "1b", 0.5, 0.5, 0], ["Cu", "2g", 0, 0.5, 0.6214], ["As", "1c", 0.5, 0.5, 0.5], ["As", "1d", 0, 0, 0.5], ["As", "2g", 0, 0.5, 0.8631]], "relaxed_in": "r²SCAN", "starting_structure": "a calculated one from the Alexandria database"}, "ground_state": {"method": "r²SCAN", "program": "our DFT code", "energy_above_hull_meV_per_atom": 9, "magnetic_order": "antiferromagnetic"}, "run_times": {"this_property": ["Our DFT code, r²SCAN single point with Bader charges (20 atoms, 243 k-points, spin-polarised): 85 s on 16 vCPUs (AMD EPYC)."]}}